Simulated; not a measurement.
{"formula": "BeCdSi2As4", "space_group": "I-4", "property": "piezoelectric response", "method": {"name": "r²SCAN, from the Berry phases and stresses of strained cells, the Born charges and the vibrations at Γ, at 0 K", "program": "dft", "known_error": "In our tests of r²SCAN on three crystals like wurtzite, d₃₃ was 2 to 20% from the measured one, and a soft crystal's coefficients, or those whose electrons' and atoms' parts largely cancel, can be much further off."}, "notes": ["The coefficients are the independent ones of one domain, in Voigt's notation, with x along a and y in the plane of a and b. e is for a held strain, and d for a free crystal.", "The remaining notes are on the crystal's structure and ground state.", "The gap in r²SCAN is typically 20 to 30% too narrow, by our tests."], "caution": "Some of these results are doubtful; see the notes after them.", "structure": {"cell": {"a": 5.594, "c": 10.926}, "sites": [["Be", "2a", 0, 0, 0], ["Cd", "2c", 0, 0.5, 0.25], ["Si", "2b", 0, 0, 0.5], ["Si", "2d", 0, 0.5, 0.75], ["As", "8g", 0.2263, 0.262, 0.8851]], "relaxed_in": "r²SCAN", "starting_structure": "a calculated one from the Open Quantum Materials Database"}, "values": {"largest_longitudinal_e_C_per_m2": 0.11, "largest_longitudinal_d_pC_per_N": 1.0, "largest_shear_d_pC_per_N": 2.6, "size_of_hydrostatic_d_pC_per_N": 0.0, "largest_longitudinal_g_mV_m_per_N": 8.8, "largest_thickness_coupling_k2_percent": 0.1, "largest_shear_thickness_coupling_k2_percent": 0.2, "largest_clamped_film_e31f_C_per_m2": 0.14, "largest_harvesting_figure_GPa": 0.2, "e_C_per_m2": {"e14": 0.07, "e15": -0.01, "e31": 0.03, "e36": 0.14}, "d_pC_per_N": {"d14": 1.3, "d15": -0.2, "d31": 0.4, "d36": 2.5}, "elastic_constants_GPa": {"C11": 119, "C12": 50.9, "C13": 54.5, "C33": 118, "C44": 58.8, "C66": 56.7, "C16": 0.9}}, "ground_state": {"method": "r²SCAN", "program": "dft", "energy_above_hull_meV_per_atom": 44, "magnetic_order": "none"}, "notes_on_the_results": {"notes": ["The longitudinal e is largest in size along (x, y, z) = (0.58, 0.58, 0.58), at +0.11 C/m². Of that, +0.73 comes from the electrons with the atoms held, and −0.62 from the atoms' shifts.", "A plate's most nearly longitudinal thickness vibration has a coupling k² of up to 0.1%, with the plate's normal along (x, y, z) = (0.58, 0.58, 0.58). Along it, the static permittivity with the cell held is 12.3, and the stiffness against stretching is 152 GPa. A shear thickness vibration's k² is up to 0.2%, with the normal along (x, y, z) = (0.71, 0.00, 0.70). Its motion is along (x, y, z) = (0.01, 1.00, −0.01), with an e of 0.11 C/m² in size and a stiffness at zero field of 57.7 GPa. The static permittivity along that normal is 12.4.", "In a film that its substrate holds in the plane, the transverse coefficient e₃₁,f, which is the charge on its faces for a stretch in the plane, is up to 0.14 C/m² in size, with the film's normal along c. With that normal, e₃₁,f is −0.14 C/m² for a stretch along (x, y, z) = (−0.63, 0.78, 0.00), against +0.14 for one across that. Of the −0.14, −0.67 comes from the electrons with the atoms held, and +0.53 from the atoms' shifts. The harvesting figure e₃₁,f²/ε is up to 0.2 GPa, with the normal along c, where the film's relative permittivity is 12.4.", "In size, the largest longitudinal d is 1.0 pC/N, along (x, y, z) = (0.60, 0.56, 0.58). The largest voltage coefficient g of a plate with electrodes on its faces, which is d over the free crystal's permittivity, both along its normal, is 8.8 mV m/N, along (x, y, z) = (0.60, 0.56, 0.58). The largest shear coefficient of any cut is 2.6 pC/N in size, with the field along c, and the shear in the plane normal to the field. The crystal isn't polar, so an equal pressure on all sides gives no polarisation.", "The electrons' and the atoms' parts largely cancel, so e and the figures that follow from it are rough."]}, "run_times": {"this_property": ["r²SCAN DFPT Γ-point phonons, permittivity and Born charges with their ground state (8 atoms, 5×5×5 k-mesh, further k-points of its own for the field's response): 35 s on 16 vCPUs (AMD EPYC).", "r²SCAN single point with Berry-phase polarisation, 5 runs (8 atoms, 6×6×6 k-mesh): 32 to 65 s each on 4 vCPUs (AMD EPYC), summing to 4.2 min.", "Together these used 26 vCPU-minutes."]}}